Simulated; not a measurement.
{"formula": "Mg4Te3S", "space_group": "Pmm2", "property": "infrared spectrum", "method": {"name": "r²SCAN+rVV10, from the harmonic vibrations at Γ and the Born charges, with the response to a field in r²SCAN", "program": "dft", "known_error": "In our tests of r²SCAN on 200 measured infrared and Raman lines of 41 crystals, half of the frequencies were within 1.6% and nine in ten within 7%, soft ones worst, but no intensity was compared with a measurement."}, "notes": ["By symmetry, the optical modes are 2A2, seen in Raman spectra alone; and 7A1 + 5B1 + 7B2, seen in both Raman and infrared spectra.", "Only a few kinds of bond are examined in naming a mode's motion, so it may also stretch others.", "The lines are at their harmonic, transverse frequencies. Stability away from Γ wasn't calculated. Intensities are areas, averaged over directions and for a mole of the formula as it's written. A relative one has the largest as 100, and is null where symmetry forbids the line. Brackets give the direction of the field that is absorbed. Only the main shares of the kinetic energy are given.", "The values leave out spin–orbit coupling.", "The remaining notes are on the crystal's structure and ground state.", "The gap in r²SCAN+rVV10 is typically 20 to 30% too narrow, by our tests."], "caution": "Some of these results are doubtful; see the notes after them.", "structure": {"cell": {"a": 4.413, "b": 8.891, "c": 6.171}, "sites": [["Mg", "1a", 0, 0, 0], ["Mg", "1b", 0, 0.5, 0.0623], ["Mg", "2h", 0.5, 0.2737, 0.4969], ["Te", "1c", 0.5, 0, 0.2703], ["Te", "2g", 0, 0.2645, 0.7666], ["S", "1d", 0.5, 0.5, 0.2635]], "relaxed_in": "r²SCAN+rVV10", "starting_structure": "a calculated one from the Materials Project"}, "values": {"infrared_active_lines": 19, "strongest_line_cm-1": 284, "its_intensity_km_per_mol": 434, "total_intensity_km_per_mol": 2460, "highest_polar_longitudinal_frequency_cm-1": 356, "lines": [{"frequency_cm-1": 48, "symmetry": "A2", "relative_intensity": null, "raman_active": true, "kinetic_energy": "Te 86%"}, {"frequency_cm-1": 49, "symmetry": "B1 (∥ a)", "relative_intensity": 0, "raman_active": true, "kinetic_energy": "Te 80%, Mg 18%"}, {"frequency_cm-1": 63, "symmetry": "B2 (∥ b)", "relative_intensity": 0, "raman_active": true, "kinetic_energy": "Te 79%, Mg 19%"}, {"frequency_cm-1": 79, "symmetry": "A1 (∥ c)", "relative_intensity": 0, "raman_active": true, "kinetic_energy": "Te 76%, Mg 19%"}, {"frequency_cm-1": 84, "symmetry": "B2 (∥ b)", "relative_intensity": 0, "raman_active": true, "kinetic_energy": "Te 85%"}, {"frequency_cm-1": 93, "symmetry": "B1 (∥ a)", "relative_intensity": 0, "raman_active": true, "kinetic_energy": "Mg 46%, S 40%"}, {"frequency_cm-1": 114, "symmetry": "A1 (∥ c)", "relative_intensity": 0, "raman_active": true, "kinetic_energy": "Te 95%"}, {"frequency_cm-1": 155, "symmetry": "B2 (∥ b)", "relative_intensity": 3, "raman_active": true, "kinetic_energy": "S 40%, Mg 36%, Te 24%"}, {"frequency_cm-1": 175, "symmetry": "A1 (∥ c)", "relative_intensity": 1, "raman_active": true, "kinetic_energy": "S 42%, Te 32%, Mg 26%"}, {"frequency_cm-1": 236, "symmetry": "B2 (∥ b)", "relative_intensity": 13, "raman_active": true, "kinetic_energy": "Mg 82%, Te 16%"}, {"frequency_cm-1": 240, "symmetry": "B1 (∥ a)", "relative_intensity": 13, "raman_active": true, "kinetic_energy": "Mg 83%, Te 17%"}, {"frequency_cm-1": 242, "symmetry": "A1 (∥ c)", "relative_intensity": 85, "raman_active": true, "kinetic_energy": "Mg 86%"}, {"frequency_cm-1": 244, "symmetry": "B2 (∥ b)", "relative_intensity": 56, "raman_active": true, "kinetic_energy": "Mg 86%"}, {"frequency_cm-1": 249, "symmetry": "B1 (∥ a)", "relative_intensity": 72, "raman_active": true, "kinetic_energy": "Mg 84%"}, {"frequency_cm-1": 249, "symmetry": "A2", "relative_intensity": null, "raman_active": true, "kinetic_energy": "Mg 86%"}, {"frequency_cm-1": 272, "symmetry": "A1 (∥ c)", "relative_intensity": 14, "raman_active": true, "kinetic_energy": "Mg 86%"}, {"frequency_cm-1": 273, "symmetry": "B2 (∥ b)", "relative_intensity": 56, "raman_active": true, "kinetic_energy": "Mg 90%"}, {"frequency_cm-1": 284, "symmetry": "A1 (∥ c)", "relative_intensity": 54, "raman_active": true, "kinetic_energy": "Mg 81%, S 18%"}, {"frequency_cm-1": 284, "symmetry": "B1 (∥ a)", "relative_intensity": 100, "raman_active": true, "kinetic_energy": "Mg 50%, S 50%", "motion": "stretches Mg–S"}, {"frequency_cm-1": 314, "symmetry": "A1 (∥ c)", "relative_intensity": 31, "raman_active": true, "kinetic_energy": "Mg 80%, S 20%", "motion": "stretches Mg–S"}, {"frequency_cm-1": 325, "symmetry": "B2 (∥ b)", "relative_intensity": 67, "raman_active": true, "kinetic_energy": "Mg 54%, S 46%", "motion": "stretches Mg–S"}]}, "ground_state": {"method": "r²SCAN+rVV10", "program": "dft", "energy_above_hull_meV_per_atom": 44, "magnetic_order": "none"}, "notes_on_the_results": {"notes": ["The second strongest line, at 242 cm⁻¹, is 85% as strong as the strongest, so a small error could make them change places.", "The Born charges, as means over directions and each element's atoms, are 1.92 for Mg, −1.83 for Te and −2.21 for S.", "The remaining notes are on the crystal's structure and ground state.", "Another structure of this formula, one from Alexandria in space group Pmn2_1, lies 15 meV per atom below the crystal."]}, "run_times": {"this_property": ["r²SCAN+rVV10 finite-difference Γ-point phonons with their ground state (8 atoms, 72 k-points): 5 s on one H100 GPU.", "r²SCAN DFPT permittivity and Born charges with their ground state (8 atoms, 72 k-points, further k-points of its own for the field's response): 2.3 min on 4 vCPUs (Intel Xeon Platinum 8488C).", "Together these used 9.1 vCPU-minutes and 5 s of an H100."]}}